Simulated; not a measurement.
{"formula": "Mg2ZnCrN4", "space_group": "I-42m", "property": "large polarons", "method": {"name": "r²SCAN, by Fröhlich's model and Feynman's solution of it, from the band masses, the Born charges and the vibrations at Γ", "program": "dft", "known_error": "In our tests on six simple semiconductors and halides, the electrons' coupling lay within 20% of the value that follows from measurements in five (listed by Devreese, arXiv:cond-mat/0004497) and was half of it in CuCl (whose measured phonon we took from memory), and holes, edges of d or f bands and compounds of Pb, Bi or Po weren't tested."}, "notes": ["Masses are in electron masses, at the polar phonons' energy from each band edge, and α is the Fröhlich coupling. The model leaves out short-range forces, which can trap a carrier whatever its α.", "Here k is in the reciprocal vectors of the cell that is given."], "caution": "Some of these results are doubtful; see the notes after them.", "structure": {"cell": {"a": 4.562, "c": 9.011}, "sites": [["Mg", "4d", 0, 0.5, 0.25], ["Zn", "2a", 0, 0, 0], ["Cr", "2b", 0, 0, 0.5], ["N", "8i", 0.221, 0.221, 0.3895]], "relaxed_in": "r²SCAN", "starting_structure": "a calculated one from the Alexandria database"}, "values": {"electron_frohlich_coupling": 1.16, "electron_polaron_binding_meV": 90, "electron_polaron_mass_m_e": 1.1, "hole_frohlich_coupling": null, "hole_polaron_binding_meV": null, "hole_polaron_mass_m_e": null, "mean_longitudinal_polar_phonon_meV": 75}, "ground_state": {"method": "r²SCAN", "program": "dft", "energy_above_hull_meV_per_atom": 37, "magnetic_order": "none"}, "notes_on_the_results": {"notes": ["ε∞ is 6.44 and ε₀ is 14.0, and 1/ε∞ − 1/ε₀, as a mean over directions, is 0.0832. The longitudinal polar modes that screen most lie between 40 and 107 meV.", "Electrons, at the zone-boundary point k = (0, 0, 1): the conductivity mass is 0.89, and α uses ⟨√m⟩² = 1.0. Summed over the polar modes, α is 1.16, and with a mean phonon of 76 meV the length √(ħ/2mω) is 7.0 Å. The polaron is bound by 89.7 meV, and its mass is 1.1. With the band's anisotropy, the coupling is taken to add to the polaron's mass as α = 1.37 would in a round band. By direction and band, the masses run from about 0.62 to 3.9 or more, so one mass stands for them only roughly.", "Holes, at a point near k = (0.47, 0, 0.04): the conductivity mass is 1.3, and α uses ⟨√m⟩² = 1.3. Summed over the polar modes, α is 1.33, and with a mean phonon of 75 meV the length √(ħ/2mω) is 6.2 Å. The polaron is bound by 102 meV, and its mass is 1.6. None of these numbers for the holes counts as a value, since in r²SCAN another valley at the zone-boundary point k = (0.5, 0.5, 0), or a flat stretch of the band, lies within 0.05 eV of their edge, and the model leaves that out.", "With so narrow a calculated gap, ε∞ and a light band's mass can be far off, and the polarons' values with them.", "The remaining notes are on the crystal's structure and ground state.", "At its size, the gap in r²SCAN is typically 20 to 40% too narrow, by our tests, and can be under half the real one."]}, "run_times": {"this_property": ["r²SCAN DFPT Γ-point phonons, permittivity and Born charges with their ground state (8 atoms, 147 k-points, further k-points of its own for the field's response): 16 s on 16 vCPUs (Intel Xeon).", "r²SCAN single point with band energies, 5 runs (8 atoms, 5×5×5 k-mesh): from 7 s (bands at 1 k-point) to 19 s (bands at 49 k-points) on 4 vCPUs (Intel Xeon), summing to 64 s.", "Together these used 8.5 vCPU-minutes."]}}